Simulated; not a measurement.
{"formula": "C18H28Br2O2", "space_group": "P-1", "property": "orbital make-up of the electronic states", "method": {"name": "r²SCAN+rVV10, with Löwdin's projections of the states", "program": "our DFT code", "known_error": "In our tests on 61 crystals, our DFT code and VASP agreed within 0.05 eV on a centre and 1 point on a share nine times in ten, but another choice of orbitals often changes a share by 10 to 60% of itself, and typically moves a centre by 0.1 eV, or by 0.3 for an early metal's d and 0.7 for a metal's p."}, "notes": ["Our DFT code projects the states on free atoms' orbitals, made orthogonal by Löwdin's method, and our own script averages over energy, so counts and shares are approximate.", "A shell's centre is the mean energy of the middle 80% of its filled states, over all its element's atoms, and its marks are the means around their 10% and 90% points. Its count includes its share of the bonds, so a formally empty shell has one too.", "What a shell has below the lowest energy that is counted, as in the 2s bands of N, O and F, is left out, so its count can be short.", "Energies are from the valence-band top, and states are counted down to −12 eV. A shell may have gaps between its marks, so its centre is a mean and needn't be a level. Weight in a distant band can pull a mark far out, and the centre too.", "The shares of the highest filled and the lowest empty state are means over any states that are degenerate with them. Those within 0.3 eV can differ, since a flatter band nearby can outweigh that state.", "The rest of the states lies in shells that aren't named, such as most elements' outer s, or in no orbital, as between the atoms.", "These states are calculated without spin–orbit coupling, which would split Br 4p.", "The remaining notes are on the crystal's structure and ground state.", "In a crystal of molecules, the gap in r²SCAN+rVV10 was typically 35 to 45% narrower than by G₀W₀ in our tests."], "values": {"filled_shells": {"C 2p": {"electrons_per_atom": 2.9, "centre_eV": -4.94, "lower_mark_eV": -9.1, "upper_mark_eV": -2.2}, "H 1s": {"electrons_per_atom": 0.7, "centre_eV": -5.1, "lower_mark_eV": -10.0, "upper_mark_eV": -2.5}, "O 2p": {"electrons_per_atom": 4.3, "centre_eV": -4.96, "lower_mark_eV": -9.1, "upper_mark_eV": -1.4}, "Br 4p": {"electrons_per_atom": 5.0, "centre_eV": -2.91, "lower_mark_eV": -6.1, "upper_mark_eV": -1.5}}, "shares_within_0.3_eV_of_the_valence_band_top_percent": {"C 2p": 53, "O 2p": 31, "Br 4p": 11, "H 1s": 4, "the rest": 1}, "shares_within_0.3_eV_of_the_conduction_band_bottom_percent": {"C 2p": 74, "Br 4p": 9, "H 1s": 3, "O 2p": 1, "the rest": 14}, "shares_of_the_highest_filled_state_percent": {"C 2p": 51, "O 2p": 31, "Br 4p": 13, "H 1s": 4, "the rest": 1}, "shares_of_the_lowest_empty_state_percent": {"C 2p": 85, "Br 4p": 4, "H 1s": 2, "the rest": 9}}, "structure": {"cell": {"a": 6.729, "b": 7.939, "c": 9.62, "alpha": 109.57, "beta": 107.35, "gamma": 95.96}, "sites": [["C", "2i", 0.0267, 0.0001, 0.3647], ["C", "2i", 0.0791, 0.5212, 0.2341], ["C", "2i", 0.1034, 0.566, 0.7314], ["C", "2i", 0.1638, 0.097, 0.6451], ["C", "2i", 0.194, 0.099, 0.5082], ["C", "2i", 0.2746, 0.6248, 0.3831], ["C", "2i", 0.3013, 0.6692, 0.8783], ["C", "2i", 0.4515, 0.7173, 0.3488], ["C", "2i", 0.4717, 0.7751, 0.8456], ["H", "2i", 0.0249, 0.6144, 0.176], ["H", "2i", 0.0488, 0.6605, 0.6752], ["H", "2i", 0.1227, 0.4136, 0.1496], ["H", "2i", 0.1452, 0.4598, 0.6446], ["H", "2i", 0.2309, 0.7284, 0.4701], ["H", "2i", 0.255, 0.7642, 0.9693], ["H", "2i", 0.2872, 0.1716, 0.7597], ["H", "2i", 0.3335, 0.5293, 0.4368], ["H", "2i", 0.3662, 0.5716, 0.9277], ["H", "2i", 0.4001, 0.818, 0.2991], ["H", "2i", 0.3853, 0.1545, 0.0491], ["H", "2i", 0.4113, 0.8787, 0.8039], ["H", "2i", 0.4792, 0.3145, 0.2462], ["H", "2i", 0.5027, 0.6159, 0.2652], ["O", "2i", 0.3721, 0.1902, 0.5048], ["Br", "2i", 0.0659, -0.0039, 0.1772]], "relaxed_in": "r²SCAN+rVV10", "starting_structure": "a measured one from the Crystallography Open Database"}, "ground_state": {"method": "r²SCAN+rVV10", "program": "our DFT code", "energy_above_hull_meV_per_atom": 129, "magnetic_order": "none"}, "run_times": {"this_property": ["Our DFT code, r²SCAN+rVV10 single point with density of states (50 atoms, 48 k-points, 504-point k-mesh for the density of states): 94 s on 16 vCPUs (AMD EPYC)."]}}